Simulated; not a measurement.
{"material": "amorphous SiO₂/largely crystalline HfO₂ with an oxide layer of 75% Dy and 25% Sr", "family": "dipole layers between amorphous silica and largely crystalline hafnia", "design": {"dopant": "Dy", "codopant": "Sr", "share": 25}, "added_cations_1e14_per_cm2": {"Dy": 5.44, "Sr": 1.81}, "method": "Learned potentials made this structure. NEP89 quenched the two films, and PET-MAD relaxed them, and then, with every mass set to 25 u, melted the middle of the stack at 5000 K, held it at 3200 K for 4.5 ps, cooled it to 1400 K in 9 ps and then to 100 K, and relaxed it. r²SCAN in our DFT code at 500 eV (PAW, Γ point, dipole correction) then relaxed it for up to 12 steps, towards 0.12 eV/Å. Atoms tagged 0 stayed where the potentials put them, and those tagged 2 moved as one body. The undoped stacks' and crystalline oxides' values were calculated beforehand in our DFT code, with the same PAW files. A threshold shift is the vacuum step of a blank, which is the same stack with a layer of HfO₂, less this stack's. The learned potential is poor for open 4f shells, so it melted Y in place of Dy, and only the DFT relaxation tells the two apart. There Dy is trivalent, with its 4f electrons held in the core, so their levels are left out of the gap.", "check_against_measurements": "This method missed its check: for six elements, differences between mean shifts were 0.32 V off, where 0.25 was allowed and predicting no change gives 0.44. That supports a large change's direction, and not its size. The other quantities are unchecked. Measured with Dy alone, in other stacks: about −0.25 V from a 1 nm cap, of which an unknown share reached the interface (Van Elshocht et al., Journal of Vacuum Science and Technology B 27, 209, 2009). Measured with Sr alone, in other stacks: the most negative of five caps of unknown dose (Kirsch et al., Applied Physics Letters, 2008), whose shifts were 0.25 to 0.6 V in size (Sivasubramani et al., VLSI Symposium 2007).", "limits": "There is no silicon channel, gate metal or fixed charge, and the layer was put at the interface by hand. The potentials have no explicit long-range electrostatics. PET-MAD's energies favour large dipoles more than r²SCAN's do, so it probably exaggerates differences between layers. The slab's free faces can set its gap. The melt's height is fixed by an assumed volume for each oxide, which the added thickness mostly repeats.", "note": "This is one small glass. Its step scatters from glass to glass by 0.6 to 1.2 V, depending on the layer, so only the mean of many is a prediction. A state's shares are as our DFT code divides it among the atoms, and another division would give other shares.", "caution": "Some of these results are doubtful; see the notes after them.", "zero_of_the_shifts": "The blank only adds HfO₂ to HfO₂, which should shift nothing, yet its vacuum step lies 0.26 ± 0.05 V from that of the stack with no layer, for an unknown cause. So the zero of these shifts is unsure by about that much, and those from the blank were mostly more negative than the measured ones.", "threshold_shift_of_all_cells_V": {"mean": -0.654, "standard_error": 0.077, "cells": 128, "mean_from_the_stack_with_no_layer": -0.39}, "r2SCAN": {"vacuum_step_hafnia_less_silica_eV": -1.662, "slab_gap_eV": 3.718, "highest_filled_state_shares": {"Si": 0.04, "O": 0.95, "Hf": 0.0, "Dy": 0.0, "Sr": 0.0}, "lowest_empty_state_shares": {"Si": 0.0, "O": 0.4, "Hf": 0.6, "Dy": 0.0, "Sr": 0.0}, "threshold_shift_V": 0.057, "largest_force_left_eV_per_angstrom": 0.103, "dopants": {"Dy": {"effective_coordination_number": 5.85, "oxygen_bond_angstrom": 2.282, "share_of_its_oxygens_on_Si": 0.45, "share_of_its_oxygens_on_Hf": 0.52}, "Sr": {"effective_coordination_number": 5.38, "oxygen_bond_angstrom": 2.576, "share_of_its_oxygens_on_Si": 0.58, "share_of_its_oxygens_on_Hf": 0.42}}, "Si_O_Si_bridges": 42, "oxygens_on_one_Si": 12, "O_O_bonds": 0}, "structure_from_the_learned_potentials": {"cell_angstrom": [10.5, 10.5, 29.0], "elements": "Si Si O O Si O O Si O Si Si Si O O O O Si Si O O O O Si O O O O O Si O Si O O O O O Si O Si O Si O O O O O O O O O Si O Si Si Si Si O Si O O O O O Si Si O O O O O O Si O Hf O Hf O O O O O O O O O Hf O Hf Hf O O O O O O Hf Hf O Hf Hf O O O O O O Hf Hf O Hf Hf Hf O O Hf O Hf O O Hf O Hf O O Hf Hf O Hf O O O O O O Hf O O O O Hf O Hf O O O Dy O O O O Dy O Dy O O Dy O O Sr Sr Dy Dy O", "tags": "0110000100011010001011010101101001010110101110000001011100011110110101012221211111212112122112121111211222211121222122222222121122211122112211111111111111111111111", "positions_angstrom": [[4.136, 7.156, 6.308], [7.233, 0.453, 13.329], [3.812, 2.542, 10.512], [8.192, 3.64, 8.627], [0.783, 10.255, 5.96], [3.46, 0.611, 8.993], [5.888, 6.121, 8.527], [5.604, 6.389, 11.305], [10.328, 5.417, 7.905], [1.398, 2.364, 6.454], [1.23, 7.497, 5.88], [5.894, 8.493, 13.542], [7.091, 6.682, 10.74], [1.045, 3.868, 6.03], [10.042, 2.809, 10.14], [9.166, 0.664, 8.826], [3.33, 0.616, 7.385], [4.938, 7.411, 8.924], [0.847, 6.845, 16.267], [4.761, 0.127, 6.846], [7.353, 0.367, 14.945], [6.236, 8.243, 15.08], [5.347, 4.935, 7.505], [3.319, 0.416, 11.772], [4.253, 4.158, 8.414], [5.138, 4.858, 11.013], [7.31, 9.97, 7.062], [0.999, 6.663, 10.057], [8.676, 6.785, 10.523], [4.71, 5.647, 6.189], [8.715, 3.729, 10.151], [0.608, 2.029, 7.835], [0.932, 1.259, 5.325], [1.28, 1.049, 10.212], [3.703, 7.352, 7.867], [2.553, 4.672, 10.638], [5.804, 9.42, 7.13], [3.522, 1.365, 14.223], [9.542, 7.538, 13.503], [8.168, 1.87, 6.68], [0.022, 1.55, 9.261], [9.794, 10.191, 6.557], [8.536, 1.308, 12.833], [5.813, 1.147, 12.844], [2.674, 5.879, 14.577], [0.265, 6.257, 5.436], [1.03, 7.616, 7.509], [5.348, 8.243, 6.062], [2.071, 10.156, 6.979], [5.714, 8.797, 8.634], [7.937, 3.423, 7.053], [7.832, 3.367, 11.467], [8.584, 0.428, 7.304], [2.93, 1.193, 10.383], [3.927, 4.114, 10.095], [1.567, 7.032, 14.82], [6.418, 3.913, 6.876], [10.377, 4.962, 6.343], [2.784, 7.264, 5.452], [4.566, 7.34, 10.485], [9.732, 9.047, 14.001], [9.255, 5.229, 10.508], [7.974, 3.374, 14.338], [0.256, 6.779, 8.674], [4.317, 0.546, 13.077], [5.636, 6.987, 12.85], [2.973, 2.084, 6.756], [9.238, 7.429, 9.152], [0.846, 8.879, 5.109], [9.261, 7.373, 11.906], [8.918, 4.305, 6.098], [8.667, 2.998, 12.888], [3.493, 0.216, 23.827], [10.113, 7.213, 22.363], [5.979, 1.964, 22.063], [8.405, 5.484, 19.674], [5.977, 5.463, 22.07], [4.457, 5.33, 18.472], [7.345, 3.699, 19.809], [4.532, 7.207, 20.181], [2.269, 0.422, 16.447], [4.914, 3.675, 16.352], [0.728, 8.962, 22.071], [2.036, 3.605, 19.904], [0.725, 5.464, 22.076], [0.588, 7.188, 18.346], [9.8, 0.198, 20.055], [2.2, 1.964, 23.455], [5.776, 0.19, 18.44], [8.742, 3.712, 23.832], [8.702, 1.969, 21.867], [9.747, 0.334, 16.098], [4.598, 0.236, 20.223], [3.455, 1.971, 21.871], [7.072, 1.969, 17.918], [10.113, 3.714, 22.36], [3.239, 1.959, 19.887], [1.866, 8.748, 18.052], [3.089, 5.512, 19.892], [8.538, 1.942, 19.691], [5.978, 8.963, 22.068], [9.818, 2.235, 18.028], [4.447, 1.98, 18.293], [3.454, 8.962, 21.874], [3.491, 3.713, 23.829], [8.7, 5.463, 21.875], [2.199, 5.462, 23.46], [3.047, 9.005, 19.754], [4.608, 6.98, 16.644], [8.446, 8.947, 19.638], [2.199, 8.962, 23.458], [3.668, 1.842, 16.262], [8.742, 0.216, 23.822], [8.74, 7.214, 23.833], [7.448, 8.962, 23.456], [9.81, 7.228, 20.126], [10.116, 0.214, 22.354], [6.3, 3.712, 23.881], [3.45, 5.463, 21.873], [7.45, 1.964, 23.452], [3.49, 7.213, 23.828], [4.866, 0.214, 22.357], [6.303, 0.216, 23.881], [1.05, 3.712, 23.887], [0.605, 3.807, 18.462], [7.448, 5.462, 23.458], [9.873, 3.677, 20.21], [5.776, 3.721, 18.45], [1.053, 0.215, 23.881], [1.05, 7.216, 23.891], [6.3, 7.214, 23.884], [9.787, 5.372, 18.201], [4.489, 9.014, 18.339], [2.073, 0.37, 19.607], [4.862, 3.713, 22.356], [8.702, 8.96, 21.873], [4.646, 3.64, 20.257], [1.976, 7.24, 20.034], [0.728, 1.965, 22.068], [4.863, 7.211, 22.357], [5.032, 0.353, 16.488], [5.66, 7.167, 18.426], [8.506, 6.919, 14.564], [7.281, 7.212, 19.815], [7.317, 0.229, 19.813], [0.847, 5.257, 11.687], [4.547, 9.466, 13.569], [6.991, 8.974, 17.926], [10.148, 3.607, 12.775], [2.086, 3.135, 17.047], [0.566, 0.094, 17.878], [2.147, 8.542, 14.738], [8.355, 1.962, 16.081], [7.053, 9.388, 12.794], [6.922, 5.462, 17.931], [3.224, 5.161, 16.519], [9.634, 8.715, 17.949], [1.834, 5.506, 18.249], [0.977, 0.149, 14.239], [6.583, 5.604, 15.152], [3.843, 9.003, 16.093], [8.355, 8.985, 15.836], [0.511, 6.747, 13.549]]}, "structure_after_r2SCAN": {"cell_angstrom": [10.5, 10.5, 29.0], "elements": "Si Si O O Si O O Si O Si Si Si O O O O Si Si O O O O Si O O O O O Si O Si O O O O O Si O Si O Si O O O O O O O O O Si O Si Si Si Si O Si O O O O O Si Si O O O O O O Si O Hf O Hf O O O O O O O O O Hf O Hf Hf O O O O O O Hf Hf O Hf Hf O O O O O O Hf Hf O Hf Hf Hf O O Hf O Hf O O Hf O Hf O O Hf Hf O Hf O O O O O O Hf O O O O Hf O Hf O O O Dy O O O O Dy O Dy O O Dy O O Sr Sr Dy Dy O", "tags": "0110000100011010001011010101101001010110101110000001011100011110110101012221211111212112122112121111211222211121222122222222121122211122112211111111111111111111111", "positions_angstrom": [[4.136, 7.156, 6.308], [7.256, 0.297, 13.151], [3.763, 2.504, 10.559], [8.192, 3.64, 8.627], [0.783, 10.255, 5.96], [3.46, 0.611, 8.993], [5.888, 6.121, 8.527], [5.607, 6.29, 11.238], [10.328, 5.417, 7.905], [1.398, 2.364, 6.454], [1.23, 7.497, 5.88], [5.929, 8.352, 13.418], [7.083, 6.591, 10.671], [1.045, 3.868, 6.03], [10.091, 2.844, 10.092], [9.166, 0.664, 8.826], [3.33, 0.616, 7.385], [4.938, 7.411, 8.924], [0.92, 6.532, 16.0], [4.761, 0.127, 6.846], [7.366, 0.212, 14.762], [6.212, 8.131, 14.966], [5.347, 4.935, 7.505], [3.311, 0.251, 11.652], [4.253, 4.158, 8.414], [5.132, 4.766, 10.977], [7.31, 9.97, 7.062], [0.942, 6.65, 10.081], [8.66, 6.757, 10.436], [4.71, 5.647, 6.189], [8.732, 3.714, 10.126], [0.608, 2.029, 7.835], [0.932, 1.259, 5.325], [1.252, 1.013, 10.208], [3.703, 7.352, 7.867], [2.539, 4.654, 10.486], [5.804, 9.42, 7.13], [3.566, 1.238, 14.009], [9.523, 7.411, 13.335], [8.168, 1.87, 6.68], [0.021, 1.541, 9.249], [9.794, 10.191, 6.557], [8.556, 1.16, 12.664], [5.85, 0.982, 12.63], [2.592, 5.515, 14.22], [0.265, 6.257, 5.436], [1.03, 7.616, 7.509], [5.348, 8.243, 6.062], [2.071, 10.156, 6.979], [5.714, 8.797, 8.634], [7.937, 3.423, 7.053], [7.839, 3.281, 11.404], [8.584, 0.428, 7.304], [2.896, 1.153, 10.366], [3.921, 4.053, 10.06], [1.579, 6.739, 14.534], [6.418, 3.913, 6.876], [10.377, 4.962, 6.343], [2.784, 7.264, 5.452], [4.571, 7.292, 10.48], [9.786, 8.879, 13.888], [9.247, 5.207, 10.519], [7.977, 3.212, 14.205], [0.256, 6.779, 8.674], [4.36, 0.388, 12.899], [5.658, 6.836, 12.79], [2.973, 2.084, 6.756], [9.21, 7.396, 9.065], [0.846, 8.879, 5.109], [9.206, 7.463, 11.759], [8.918, 4.305, 6.098], [8.694, 2.843, 12.778], [3.496, -0.116, 23.518], [10.116, 6.882, 22.054], [5.982, 1.633, 21.754], [8.421, 5.164, 19.364], [5.98, 5.132, 21.761], [4.474, 5.019, 18.176], [7.358, 3.386, 19.512], [4.544, 6.882, 19.879], [2.306, 0.099, 16.156], [4.916, 3.379, 16.097], [0.731, 8.63, 21.762], [2.045, 3.292, 19.632], [0.728, 5.133, 21.767], [0.614, 6.884, 18.049], [9.817, -0.128, 19.751], [2.203, 1.633, 23.146], [5.797, -0.127, 18.167], [8.744, 3.381, 23.523], [8.705, 1.638, 21.558], [9.783, 0.116, 15.853], [4.601, -0.095, 19.922], [3.458, 1.64, 21.562], [7.109, 1.643, 17.653], [10.116, 3.382, 22.051], [3.24, 1.648, 19.589], [1.898, 8.437, 17.753], [3.104, 5.196, 19.589], [8.546, 1.625, 19.401], [5.981, 8.631, 21.759], [9.85, 1.932, 17.775], [4.489, 1.668, 18.032], [3.456, 8.63, 21.565], [3.494, 3.382, 23.52], [8.702, 5.131, 21.566], [2.202, 5.131, 23.151], [3.068, 8.69, 19.448], [4.623, 6.633, 16.324], [8.464, 8.635, 19.347], [2.202, 8.631, 23.149], [3.69, 1.545, 16.032], [8.744, -0.115, 23.513], [8.743, 6.882, 23.524], [7.451, 8.631, 23.147], [9.818, 6.904, 19.821], [10.119, -0.117, 22.046], [6.303, 3.381, 23.572], [3.453, 5.131, 21.564], [7.453, 1.633, 23.143], [3.493, 6.881, 23.519], [4.869, -0.117, 22.048], [6.306, -0.116, 23.572], [1.053, 3.381, 23.578], [0.626, 3.504, 18.191], [7.451, 5.131, 23.149], [9.881, 3.379, 19.917], [5.782, 3.408, 18.159], [1.056, -0.117, 23.572], [1.053, 6.884, 23.582], [6.303, 6.883, 23.575], [9.804, 5.059, 17.892], [4.523, 8.676, 18.041], [2.098, 0.055, 19.306], [4.865, 3.382, 22.047], [8.705, 8.628, 21.564], [4.652, 3.324, 19.956], [1.99, 6.926, 19.736], [0.731, 1.634, 21.759], [4.866, 6.88, 22.048], [5.044, 0.052, 16.232], [5.676, 6.844, 18.133], [8.461, 6.784, 14.363], [7.288, 6.886, 19.509], [7.328, -0.08, 19.552], [0.856, 5.089, 11.604], [4.576, 9.314, 13.392], [7.028, 8.681, 17.678], [10.186, 3.413, 12.71], [2.108, 2.81, 16.818], [0.588, -0.216, 17.594], [2.213, 8.218, 14.437], [8.429, 1.761, 15.868], [7.088, 9.222, 12.65], [6.948, 5.137, 17.626], [3.22, 4.864, 16.199], [9.666, 8.426, 17.656], [1.853, 5.193, 17.955], [1.068, -0.116, 13.987], [6.611, 5.344, 14.935], [3.88, 8.696, 15.818], [8.358, 8.798, 15.639], [0.434, 6.541, 13.338]]}, "notes_on_the_results": {"known_limit": "Where our DFT code holds a lanthanide's 4f shell in the core, it uses pslibrary's PAW files with an added f projector. That projector was set by agreement with VASP, so a repeat in VASP isn't wholly independent. "}, "run_times": ["melt and quench of 2 cells with the learned potential PET-MAD, 64 runs (163 atoms): 3,008 to 5,317 s each on 4 vCPUs (AMD EPYC, Intel Xeon).", "r²SCAN relaxation in our DFT code, 128 runs (163 atoms): 132 to 800 s each on 16 vCPUs (AMD EPYC, Intel Xeon).", "HSE06 single point in our DFT code, 4 runs (163 atoms): 485 to 1,202 s each on 16 vCPUs (AMD EPYC, Intel Xeon)."]}